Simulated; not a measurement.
{"formula": "KFeO2", "space_group": "Pbca", "property": "relaxed structure and ground state", "method": {"name": "revPBE+D3", "program": "dft", "in_general": "The crystal is relaxed with density functional theory in a plane-wave PAW code, using revPBE+D3, with spin. That is revPBE, a GGA functional, with the D3(BJ) correction for dispersion forces. DFT starts from a learned potential's guess (PET-MAD or PET-OMat) where that lies near the starting structure, and from the starting structure too where the guess goes far. A few collinear magnetic orders are tried wherever a moment survives, and the relaxation keeps the starting symmetry unless such an order lowers it. All this is at 0 K, for perfectly ordered crystals, without zero-point energy, spin–orbit coupling or a Hubbard U."}, "structure": {"cell": {"a": 5.583, "b": 11.226, "c": 16.005}, "sites": [["K", "8c", 0.2002, 0.2353, 0.1837], ["K", "8c", 0.2433, 0.0157, 0.561], ["Fe", "8c", 0.2171, 0.2363, 0.4351], ["Fe", "8c", 0.262, 0.5086, 0.8105], ["O", "8c", 0.0581, 0.5214, 0.2149], ["O", "8c", 0.0751, 0.7006, 0.0148], ["O", "8c", 0.1505, 0.5928, 0.3977], ["O", "8c", 0.1796, 0.1653, 0.8429]], "relaxed_in": "revPBE+D3", "starting_structure": "a measured one from the Crystallography Open Database", "before_relaxation": {"space_group": "Pbca", "cell": {"a": 5.577, "b": 11.227, "c": 15.89}, "sites": [["K", "8c", 0.184, 0.238, 0.18], ["K", "8c", 0.242, 0.008, 0.572], ["Fe", "8c", 0.215, 0.237, 0.435], ["Fe", "8c", 0.243, 0.506, 0.817], ["O", "8c", 0.068, 0.519, 0.216], ["O", "8c", 0.091, 0.711, 0.017], ["O", "8c", 0.157, 0.584, 0.404], ["O", "8c", 0.218, 0.169, 0.839]]}}, "values": {"volume_Å3_per_atom": 15.67, "density_g_per_cm3": 3.36, "formation_energy_eV_per_atom": -1.515, "band_gap_eV": 1.77, "least_direct_gap_eV": 1.77, "magnetic_order": "antiferromagnetic", "net_spin_moment_μB_per_formula_unit": 0.0, "largest_atomic_spin_moment_μB": 3.22}, "measured": ["Measured at an unlisted temperature: a = 5.577 Å, b = 11.227 Å and c = 15.890 Å (Tomkowicz and Szytuła, Journal of Physics and Chemistry of Solids 38, 1117, 1977; COD 1530885). The relaxed volume is 0.8% larger. In the measured cell, the relaxed fractional coordinates put every atom within 0.23 Å of its measured place. One K atom's 2 nearest K in the measured crystal lie at a mean of 3.31 Å, and in the relaxed one the same atoms lie at a mean of 3.44 Å. One K atom's nearest Fe in the measured crystal lies at 3.19 Å, and in the relaxed one those two lie 3.30 Å apart. Either the calculation or the measurement may be at fault, since published coordinates are often much less sure than the cell."], "notes_on_the_results": {"notes": ["Relaxed KFeO₂: space group Pbca, 64 atoms in the primitive cell, 15.67 Å³ per atom, 3.36 g/cm³", "Neighbours: K1 has 8 O at 2.78 to 3.35 Å and 1 Fe at 3.30 Å [1 more O at 3.60 Å]. K2 has 7 O at 2.66 to 3.42 Å and 1 Fe at 3.20 Å [1 more O at 3.59 Å]. Fe1 and Fe2 have 4 O at 1.86 to 1.87 Å [FeO₄ tetrahedron, angles 107 to 113°]. O1 has 2 Fe at 1.86 Å (132° apart) and 4 K (2 at 2.70 to 2.80 and 2 at 3.24 to 3.35 Å). O2 and O3 have 2 Fe at 1.86 to 1.87 Å (131 to 139° apart) and 3 K at 2.66 to 3.00 Å. O4 has 2 Fe at 1.86 Å (140° apart) and 4 K at 2.78 to 3.34 Å. The shortest K–K distance is 3.36 Å and Fe–Fe 3.40 Å.", "DFT ends in this structure both from the starting structure and from a learned potential's guess.", "Formation energy: −1.515 eV per atom, from bcc K (space group Im-3m), ferromagnetic bcc Fe (space group Im-3m) and O₂ molecules.", "Magnetism: antiferromagnetic, with no net moment. Spins are opposed in all of the Fe2–Fe2 pairs at 3.40 Å and in all of the Fe1–Fe2 pairs at 3.40 Å. The spins form alternating (120) layers, 2.0 Å apart. The moments within atomic spheres, whose radii are about 0.4 of each atom's shortest bond and so grow with it, are Fe1 ±3.21, Fe2 ±3.22 μB.", "This is the lowest state found from 87 collinear starts. On the structure relaxed from parallel spins, rougher runs with fewer k-points give the states these energies in meV per Fe, by the share of pairs that are opposed: this order (all of Fe2–Fe2 at 3.43 Å, all of Fe1–Fe2 at 3.44 Å, all at 3.51 Å, all of Fe1–Fe1 at 3.54 Å and none of Fe2–Fe2 at 5.67 Å), −568; all of Fe2–Fe2 at 3.43 Å, 3/4 of Fe1–Fe2 at 3.44 Å, 3/4 at 3.51 Å, all of Fe1–Fe1 at 3.54 Å and none of Fe2–Fe2 at 5.67 Å, −505; all of Fe2–Fe2 at 3.43 Å, 3/4 of Fe1–Fe2 at 3.44 Å, 3/4 at 3.51 Å, all of Fe1–Fe1 at 3.54 Å and 1/4 of Fe2–Fe2 at 5.67 Å, −505; parallel, 0. With each relaxed and with the full k-points, this state lies 626 meV per Fe below parallel spins. The list leaves out further states, from −503 up.", "Band gap (revPBE+D3): 1.77 eV, direct, at the zone-boundary point k = (0.5, 0, 0). Here k is in the reciprocal axes of the conventional cell."]}, "run_times": {"this_calculation": ["The learned potential PET-OMat, first guess at the structure, which DFT may not use (64 atoms): 15 s on 4 vCPUs (AMD EPYC).", "revPBE+D3 single point, 3 runs (64 atoms): from 26 s (16 k-points, light settings) to 62 s (8 k-points, spin-polarised) on 4 vCPUs (AMD EPYC), summing to 2.5 min.", "revPBE+D3 single point, 91 runs (spin-polarised): from 17 s to 94 s (both of those: 64 atoms, 16 k-points, light settings) on 16 vCPUs, summing to 64 min.", "revPBE+D3 relaxation, 3 runs (64 atoms, spin-polarised): from 38 s (8 k-points, 5 steps) to 2.0 min (24 k-points, 6 steps) on 16 vCPUs, summing to 3.5 min.", "revPBE+D3 single point with band energies, 3 runs (64 atoms, 48 k-points, spin-polarised): from 1.9 min (bands at 10 k-points) to 3.5 min (bands at 38 k-points) on 16 vCPUs, summing to 8.6 min.", "s-dftd3, D3 dispersion energies at several volumes (64 atoms): 1 s on 4 vCPUs (AMD EPYC).", "Together these used 20 vCPU-hours."]}}